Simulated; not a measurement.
{"formula": "Sr4InP", "space_group": "P4/mmm", "property": "optical response and colour of a metal", "method": {"name": "r²SCAN", "program": "dft", "known_error": "In our tests on 21 metals, its reflectance near 633 nm missed the measured one by 4 percentage points in the median, but by 19 to 28 in copper, TiN and AuAl₂, and in an earlier test by 38 in VN."}, "notes": ["The spectrum is that of independent particles, without local fields or spin–orbit coupling. The free electrons' damping isn't calculated, but taken as 0.1 eV. The transitions between bands are smeared by 0.1 eV, and their lifetimes, which would smooth peaks and dips, are left out.", "A reflectance is a flat surface's at normal incidence, and the colour is that of its mirror reflection in daylight. They and ε are means over polarisations. The film is free-standing and has that mean ε, and the sunlight is AM1.5G. The sphere is far smaller than the wavelength, and a value for a range is a mean over photon energy. The dip is the lowest clear local minimum from 390 to 750 nm, and its place is only rough.", "These are the figures of the magnetic order that is given, and can change much with that order. The plasma energy and colour can be far off if the moments are false.", "The lowest plasmon is taken as the first energy at which ε₁ rises through zero with an ε₂ under 2, or under 5 if that zero is sharp. The strongest peak of energy loss can lie far higher."], "caution": "The crystal's structure or ground state is in some doubt; see the notes after the results.", "structure": {"cell": {"a": 5.483, "c": 7.632}, "sites": [["Sr", "4i", 0, 0.5, 0.2594], ["In", "1a", 0, 0, 0], ["P", "1d", 0.5, 0.5, 0.5]], "relaxed_in": "r²SCAN", "starting_structure": "a calculated one from the Open Quantum Materials Database"}, "values": {"unscreened_plasma_energy_of_free_electrons_eV": 1.65, "least_unscreened_plasma_energy_over_polarisations_eV": 1.51, "polarisation_of_plasmon_and_onset": "along c", "lowest_plasmon_eV": 5.84, "interband_onset_eV": null, "reflectance_percent": {"450 nm": 33, "550 nm": 31, "633 nm": 28, "650 nm": 28}, "permittivity_at_633_nm": {"ε1": 6.0, "ε2": 5.7}, "dip_in_reflectance": {"wavelength_nm": 660, "reflectance_percent": 28}, "interband_ε2": {"0.5 eV": 4.5, "0.75 eV": 7.4, "1 eV": 7.9, "1.25 eV": 8.0, "1.5 eV": 8.7, "2 eV": 5.8, "3 eV": 11, "5 eV": 4.2}, "colour_CIELAB": {"L*": 62, "a*": 0, "b*": -4, "C*": 4}, "sunlight_absorbed_by_an_opaque_piece_percent": 68, "daylight_through_a_10_nm_film_percent": 50, "width_of_hyperbolic_range_eV": 0.0, "absorption_of_a_small_sphere_in_water_um2_per_um3": {"400 to 700 nm": 14, "700 to 1350 nm": 7.0}, "mean_interband_ε2_from_800_to_2500_nm": 7.5}, "ground_state": {"method": "r²SCAN", "program": "dft", "energy_above_hull_meV_per_atom": 76, "magnetic_order": "ferrimagnetic"}, "notes_on_the_results": {"notes": ["The free electrons' plasma energy is 1.65 eV (1.5 across c and 1.9 along c). The plasmon is given for light polarised along c, where the crystal conducts best. That polarisation's ε₁ first rises through zero at 0.51 eV, but with an ε₂ of 8.0 that is too damped to count as a plasmon. The lowest zero that is sharp, or has little loss, is the plasmon at 5.84 eV. By axis, the lowest plasmons are: none under 8 eV (a zero at 0.38 eV is too damped) across c and 5.84 eV (a zero at 0.51 eV is too damped) along c.", "Up to 8 eV, the mean ε₂ of the transitions between bands has local peaks of 8.8 at 1.4 eV and 11 at 3.0 eV. For light polarised along c, the ε₂ of the transitions between bands is already over 1 at 0.3 eV, the lowest energy that is looked at, so no onset is given. A clear window, in which it stays under 1 just above the plasmon, is looked for only where the plasmon lies under 5 eV.", "The absorption of a small sphere of it in water has no strong, clear peak between 0.5 and 5 eV, but rises to 94 μm² per μm³ by 5 eV. The sphere's plasmon needs ε₁ near −3.5 and a small ε₂.", "From 3.09 eV to 3.97 eV, ε₁ is negative for one polarisation and positive for another, and that is the widest of several such stretches. But to count as hyperbolic it has to be larger in size than ε₂ in both, and no such range is 0.05 eV wide. Within that stretch it comes nearest at 3.44 eV, where ε is 2.3 + 7.2i across c and −3.3 + 8.3i along c.", "The remaining notes are on the crystal's structure and ground state.", "DFT often gives a metal weak moments that the real one lacks, so this one's may not be real."]}, "run_times": {"this_property": ["r²SCAN single point with independent-particle optics (6 atoms, 392 k-points, 196-point k-mesh for the optics, 111 bands, k·p interpolation between the k-points, spin-polarised): 2.0 min on 4 vCPUs (Intel Xeon)."]}}